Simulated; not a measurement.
{"formula": "Sr2MnCu3As4", "space_group": "P-4m2", "property": "band gap", "method": {"name": "HSE06, without phonons or spin–orbit coupling", "program": "dft", "known_error": "In our tests HSE06 closed several narrow gaps, of up to 0.3 eV, and an optical one of 0.75 eV. A zero can also be false where the real crystal has a lower symmetry."}, "notes": ["The run keeps the crystal's symmetry, so it could miss a gap that needs orbitals or charges to order.", "The remaining notes are on the crystal's structure and ground state.", "r²SCAN can give a metal moments that are too large, or that the real one lacks, and can choose the wrong order."], "values": {"band_gap_eV": 0.0}, "structure": {"cell": {"a": 4.327, "c": 10.232}, "sites": [["Sr", "2g", 0, 0.5, 0.2583], ["Mn", "1a", 0, 0, 0], ["Cu", "1b", 0.5, 0.5, 0], ["Cu", "2g", 0, 0.5, 0.6214], ["As", "1c", 0.5, 0.5, 0.5], ["As", "1d", 0, 0, 0.5], ["As", "2g", 0, 0.5, 0.8631]], "relaxed_in": "r²SCAN", "starting_structure": "a calculated one from the Alexandria database"}, "ground_state": {"method": "r²SCAN", "program": "dft", "energy_above_hull_meV_per_atom": 9, "band_gap_eV": 0.0, "magnetic_order": "antiferromagnetic"}, "run_times": {"this_property": ["HSE06 single point with band energies (20 atoms, 75 k-points, bands at 8 k-points, spin-polarised): 86 s on 32 vCPUs (AMD EPYC).", "HSE06 single point (20 atoms, 75 k-points, spin-polarised): 73 s on 16 vCPUs (AMD EPYC).", "Together these used 65 vCPU-minutes."]}}